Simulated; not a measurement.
{"fragment": "SiH4", "formula": "SiH4", "covered_by": "(EtCp)*, 3 in the cell, or 1.9 a nm²", "abbreviations": {"EtCp": "ethylcyclopentadienyl, C7H9"}, "face": "δ-Ni₂Si(100)", "about": "Part of a network of reactions for the thermal atomic layer deposition of Ni2Si on itself. The slab was cut from the crystal at rev-vdW-DF2's lattice (a = 5.016, b = 3.715, c = 7.040 Å), and is 6.9 Å thick, with its lowest 44% of atoms held and Ni outermost. In rev-vdW-DF2 it had the lowest surface energy, by only 1 to 3%, of 57 endings of 9 low-index faces that aren't polar, each in its smallest cell, at chemical potentials midway between those of the film's equilibria with its two neighbouring solids. In rev-vdW-DF2's tests of this slab with Cl, CO and an adatom, a finer k-mesh than the energies' moved an energy of adsorption by up to 0.007 eV (0.5%), a wider cell (where the site was the same) by 0.009 eV (0.7%), and more held layers by 0.07 eV (5.0%), where the percentages are of those energies' mean size. The film is taken to be this form of the crystal, though it may grow in another, or be amorphous.", "method": "Plane-wave PAW DFT in our DFT code. rev-vdW-DF2 made the structures and vibrations, from starts that learned potentials proposed, and r²SCAN+rVV10, optB88-vdW and RPBE are single points on those structures. optB88-vdW is close kin to rev-vdW-DF2, so their agreement shows little. RPBE has no dispersion, so it binds large fragments too weakly, to the slab and to each other. A star marks what is adsorbed. Energies are electronic, with no zero-point energy unless they say so. PET-MAD ran with D3 dispersion. The slab is Ni72Si36, with its lowest 48 atoms held, in a cell of 1.57 nm² by 27.5 Å, with a dipole correction. Its k-mesh is 2×2 shifted for structures and 2×2 shifted for energies, which are extrapolated from a Gaussian smearing of 0.2 eV. Each energy had a search for lower electronic states. rev-vdW-DF2's also tested for a magnet, and the other methods have spin only where it found one. In a bond or a structure the slab's atoms are marked (s) and the layer's (l), and z is from the slab's highest atom under the layer alone. Atoms count as bonded within 1.22 times the sum of their covalent radii plus 0.1 Å, and hollows of different stacking aren't told apart. Wavenumbers are with the slab held still, so by the reduced mass the stretch of a bond to one of its atoms is too low, by up to about half where that atom is much the lighter. The layer is held still too, so the stretch of a heavy atom's bond to one of its light atoms can be several times too low. The layer's copies are spectators, and whatever the equation names is added to them. Every structure has that same count, which stay whole on the slab but are arranged anew, and its energy is taken against the layer alone, as its own search arranged it, which needn't be the lowest way. What is added can squeeze the spectators into the rest of a small cell, which can cost more than on a wide face at this coverage. Only a metal atom that is added, bare or in a complex, may bond to spectators, and not if one of its ligands is their like. Any other bond to one counts as another species, and so as another step. Whether such a layer would form, or last at a process's temperature, isn't tested here.", "the_layer_alone_in_rev-vdW-DF2": {"copies_by_their_bonds": {"C to 1 Ni (×4)": 3}}, "known_errors": ["Against 9 binding energies of H, O and small molecules on Ru, Rh and Ir, derived from measurements, the mean absolute error was 0.33 eV (29% of the mean size) in rev-vdW-DF2, 0.49 (43%) in r²SCAN+rVV10, 0.33 (29%) in optB88-vdW and 0.29 (25%) in RPBE. In rev-vdW-DF2, all of them were too strong. RPBE's error is mostly that of NH₃ and two alkanes, which it binds too weakly or not at all. In rev-vdW-DF2, 7 differences between them of over 0.2 eV (0.61 on average) were 25% off, and 100% had the right sign. So rev-vdW-DF2 missed our pass mark (0.2 eV and 25%, with differences under 50% off and 85% right in sign). Trends between faces are barely tested. No measured case had a halogen, a precursor or a large ligand, or was on Mo or a compound.", "That check is of clean faces. Among spectators only two values were checked, water's binding among O on Ru and CO's barrier to burning among O on Rh (with 0.44 of a layer, against the measured 0.5), and the mean absolute error was 0.18 eV (20% of the mean size) in rev-vdW-DF2, 0.33 (37%) in r²SCAN+rVV10, 0.18 (21%) in optB88-vdW and 0.27 (30%) in RPBE. These are too few for a pass.", "A lower arrangement may exist. A fragment that is no step's reactant has seldom had such a start.", "Of 161 random states and tops on covered faces, a search twice as long from another seed found one lower by over 0.1 eV for 29 (18%), by 1.12 eV at most, and only a higher one for 25. It found one for 1 of the 2 that had none.", "In 14 random cases with no spin in the narrower cells, VASP's r²SCAN+rVV10 gave the saddles' heights over their two ends within 0.008 eV of this program's on average (1.0% of their mean size), and 0.04 eV at worst."], "search": "The learned potential PET-MAD relaxed 56 starts, and then 48 changes to the lowest. The starts brought the free molecule down onto the layer or into a hole in it, or took its poses from the clean face, so a lower form may lie behind a barrier. Some were set aside, as it broke up (10 starts). Another learned potential relaxed the lowest again. DFT relaxed 5 of the proposed structures.", "reaction": "SiH4(g) → SiH4*", "its_energy_eV": {"covered": {"rev-vdW-DF2": -1.33, "r²SCAN+rVV10": -1.51, "optB88-vdW": -1.31, "RPBE": -0.53, "range": "0.98 eV, 84% of their mean size (0.20 eV without RPBE)", "signs": "agree"}, "clean": {"rev-vdW-DF2": -1.7, "r²SCAN+rVV10": -2.01, "optB88-vdW": -1.55, "RPBE": -1.1}}, "rise_from_the_clean_face_eV": {"rev-vdW-DF2": 0.37, "r²SCAN+rVV10": 0.5, "optB88-vdW": 0.24, "RPBE": 0.57, "range": "0.33 eV, 79% of their mean size (0.26 eV without RPBE)", "signs": "agree"}, "in_rev-vdW-DF2": {"bonded": "Si to 2 Ni; H to 1 Ni (×2)", "bonded_on_the_clean_face": "Si to 2 Ni; H to 1 Ni (×2)", "bonds_to_the_slab_Å": {"Si1–Ni(s)": [2.26, 2.3], "H2–Ni(s)": [1.56], "H3–Ni(s)": [1.56]}, "own_bonds_Å": {"Si1–H2": 1.75, "Si1–H3": 1.77, "Si1–H4": 1.5, "Si1–H5": 1.5}, "bader_charge_e": -0.05, "bader_charges_e": {"Si1": 2.07, "H2": -0.41, "H3": -0.4, "H4": -0.66, "H5": -0.66}, "work_function_eV": {"the_layer_alone": 3.83, "with_it": 4.1}, "wavenumbers_cm-1": "86 181 305 319 413 559 622 741 890 922 977 1612 1662 2102 2107", "to_the_nearest_spectators_Å": ["H2–H(l) 2.43", "H5–H(l) 2.89", "H4–H(l) 3.16"], "structure_Å": "Si1 0.00 0.00 1.70; H2 -0.95 -1.47 1.53; H3 0.90 1.40 1.12; H4 1.07 -0.54 2.60; H5 -0.95 0.76 2.58; Ni(s) 0.60 0.91 -0.33; Ni(s) -0.78 -1.25 -0.01; H(l) -1.70 -3.13 3.13; H(l) -3.76 0.13 2.30; H(l) 1.84 -3.60 2.33"}, "notes": ["Some of the clean face's values are from a cell of another width."], "doubts": ["Some of these results are doubtful; see the notes after them."], "notes_on_the_results": {"doubts": ["On PET-MAD 10 of 56 starts of SiH4* broke up, so it may split where it reaches the slab, as most of those starts put it in a ready hole in the layer. Its state is only the lowest that stayed whole."]}, "run_times": ["a search for a fragment's layers with the learned potential PET-MAD (236 atoms): 8,071 s on 16 vCPUs (AMD EPYC).", "anneals by molecular dynamics, and relaxations with a learned potential, and not DFT (156 atoms): 125 s on one shared H100.", "relaxations with a learned potential, and not DFT, 2 runs (156 to 161 atoms): 3 s each on one shared H100.", "rev-vdW-DF2 relaxation of a slab in our DFT code, 9 runs (156 to 161 atoms): 194 to 1,446 s each on 16 vCPUs (AMD EPYC, Intel Xeon).", "rev-vdW-DF2 single point on a slab in our DFT code, with a search for lower electronic states, 6 runs (156 to 161 atoms): 86 to 1,308 s each on 16 vCPUs (AMD EPYC, Intel Xeon).", "a search for a fragment's poses with the learned potential PET-MAD (113 atoms): 507 s on 16 vCPUs (AMD EPYC).", "a search for a fragment's poses among spectators with the learned potential PET-MAD, 2 runs (161 atoms): 1,503 to 2,069 s each on 16 vCPUs (AMD EPYC).", "r²SCAN+rVV10 single point on a slab in our DFT code, with a search for lower electronic states, 4 runs (156 to 161 atoms): 232 to 385 s each on 16 vCPUs (AMD EPYC, Intel Xeon).", "optB88-vdW single point on a slab in our DFT code, with a search for lower electronic states, 4 runs (156 to 161 atoms): 71 to 157 s each on 16 vCPUs (AMD EPYC, Intel Xeon).", "RPBE single point on a slab in our DFT code, with a search for lower electronic states, 4 runs (156 to 161 atoms): 47 to 86 s each on 16 vCPUs (AMD EPYC).", "rev-vdW-DF2 force constants of an adsorbate by finite differences in our DFT code (161 atoms): 1,326 s on 16 vCPUs (Intel Xeon).", "rev-vdW-DF2 relaxation with a molecule's height held in our DFT code, with the learned potential PET-MAD choosing the steps, 2 runs (161 atoms): 500 to 737 s each on 16 vCPUs (AMD EPYC)."]}